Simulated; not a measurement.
{"step": "Si• + HCl → Si–Cl + H", "site": "a dangling bond on Si, backed by three C", "place": "0.8 Å into the 4H-SiC from interface 1, the Si face, (0001), of 4H-SiC under Al₂O₃", "stack": "Al₂O₃ on 4H-SiC(0001)", "series": ["a molecule that passivates one dangling bond and frees an H atom (at H158, a dangling bond on Si, backed by three C) in a stack of Al₂O₃ on 4H-SiC(0001), by the molecule"], "model": "The clean cell has 285 atoms and is 11.1 × 11.1 Å in the plane. It repeats 12 Å of 4H-SiC and 12 Å of amorphous Al₂O₃, with no vacuum. The cell is a periodic stack of 12 Å of 4H-SiC(0001), at its own r²SCAN lattice in the plane, and 12 Å of amorphous Al₂O₃, of about 3.1 g/cm³. The channel's two faces have 13 Si–O, 7 C–Al, 6 C–O, 2 C–H and 2 Si–H bonds. The film has just enough oxygen to close every shell. The learned potentials NEP89 and PET-MAD melted the film and cooled it over about 90 ps, with restraints that kept the faces' chosen bonds, the layers and a small dipole, and kept it from crystallising. It was chosen from several such quenches for a clean gap and a weak field in the channel, in r²SCAN. r²SCAN made and undid 12 defects in it, to let it settle, and relaxed its atoms and its period. A real interface has many local structures, and this is only one model. The disorder of so small a cell leaves a built-in field of about 0.9 V/nm in the film, in HSE06, which shifts its levels with depth.", "method": "Plane-wave PAW DFT in our DFT code, with waves that fade out about a cutoff of 510 eV and end at 561, the one k-point (¼, ¼, ¼) and 0.01 eV of Gaussian smearing. A model of springs sketched routes for this step, with its possible partners and the sides from which they meet. A learned potential followed those, and proposed 3 routes. The meta-GGA r²SCAN took a single point at each one's top, and relaxed the ends of each, with all atoms free in a fixed lattice. It ran a climbing-image nudged elastic band of five inner images on 2 of them, and the one with about the lowest top is given, with a preference for the named bonds and for low ends. The screened hybrid HSE06 then relaxed that route's ends and band again. The values in the double range-separated hybrid HISS and the long-range corrected hybrid LC-ωPBE are single points on HSE06's structures. The values in r²SCAN+rVV10 and the GGA RPBE are single points on r²SCAN's structures. The periodic images of each stage's fitted dipole are removed by this study's own model of layered dielectrics. Every functional's start, top and end were solved with a search for lower electronic states. This is one step at one site of one model, and another mechanism can be lower. The energies have no vibrations, tunnelling or temperature.", "known_errors": "Against 10 measured activation energies of H₂'s reaction with dangling bonds and of the H's loss, with zero-point terms, HSE06 was 0.35 eV off on average (16% of their size). That missed our marks, but beat predicting no change between like cases. The others' mean misses were: HISS 0.36 eV (17%), r²SCAN 0.39 eV (18%). At the Si and Ge of a channel, its barriers counted from H₂ in the gas were on average 0.33 eV too low (21%), and its energies to free an H atom 0.48 eV too high (18%). Some of the measured barriers count from H₂ dissolved in the oxide, which could move that first error by 0.1 eV (6%) either way. Those are all in Si, SiGe, SiC or SiO₂, and no other material's, passivant's or step's energy was checked. In 162 cases drawn at random, a wider search from another seed found a top over 0.1 eV lower in r²SCAN for 11, by up to 1.05 eV (65% of its barrier). In 124 cases, VASP's r²SCAN barrier on the same structures differed by 0.01 eV on average (0.9%). A site alone was relaxed once from the clean stack's structure, with no search for lower forms. ", "notes": ["In HSE06 and r²SCAN the start reacted as it relaxed, so it was relaxed again with Si143–Cl286 held apart, at about a learned potential's distance. It is no minimum, and energies that count from it depend on that distance.", "In HSE06 and r²SCAN the program warned that the band's barrier is doubtful.", "In HSE06 and r²SCAN no point of the path is higher than its start, which stands for the top.", "In HSE06 and r²SCAN the path dips at least 0.09 eV under its end on that side of the top, so the barrier from that dip is higher."], "conventions": "The reaction energy is the end's less the start's. Each is this route's own local minimum, with the reactants or the products side by side, and their lowest form can lie well under it. Atoms keep their numbers in the clean stack, but for added ones and the site's own H, which follow those, and z runs across the layers. Each near atom is given in one periodic image, so a bond may cross the cell's edge. An IAO charge is an atom's charge in our DFT code's intrinsic atomic orbitals.", "bonds_in_HSE06": {"broken": ["Cl286–H287"], "formed": ["Si143–Cl286", "Al274–Cl286"]}, "barrier_eV": {"HSE06": 0.0, "HISS": 0.0, "LC-ωPBE": 0.0, "r²SCAN": 0.0, "r²SCAN+rVV10": 0.0, "RPBE": 0.0}, "reverse_barrier_eV": {"HSE06": 0.72, "HISS": 0.78, "LC-ωPBE": 0.87, "r²SCAN": 0.76, "r²SCAN+rVV10": 0.78, "RPBE": 0.6}, "reaction_energy_eV": {"HSE06": -0.72, "HISS": -0.78, "LC-ωPBE": -0.87, "r²SCAN": -0.76, "r²SCAN+rVV10": -0.78, "RPBE": -0.6}, "eV over the neutral dangling bond alone and HCl in the gas": {"start": {"HSE06": 1.22, "HISS": 1.1, "LC-ωPBE": 1.18, "r²SCAN": 0.96, "r²SCAN+rVV10": 0.6, "RPBE": 1.94}, "top": {"HSE06": 1.22, "HISS": 1.1, "LC-ωPBE": 1.18, "r²SCAN": 0.96, "r²SCAN+rVV10": 0.6, "RPBE": 1.94}, "end": {"HSE06": 0.5, "HISS": 0.31, "LC-ωPBE": 0.3, "r²SCAN": 0.2, "r²SCAN+rVV10": -0.17, "RPBE": 1.34}}, "eV over the neutral passivated site alone and a free H atom": {"start": {"HSE06": 0.91, "HISS": 0.95, "LC-ωPBE": 1.05, "r²SCAN": 0.78, "r²SCAN+rVV10": 0.7, "RPBE": 1.0}, "top": {"HSE06": 0.91, "HISS": 0.95, "LC-ωPBE": 1.05, "r²SCAN": 0.78, "r²SCAN+rVV10": 0.7, "RPBE": 1.0}, "end": {"HSE06": 0.19, "HISS": 0.16, "LC-ωPBE": 0.18, "r²SCAN": 0.01, "r²SCAN+rVV10": -0.08, "RPBE": 0.39}}, "reaction_energy_between_the_separated_parts_eV": {"HSE06": 0.31, "HISS": 0.15, "LC-ωPBE": 0.13, "r²SCAN": 0.19, "r²SCAN+rVV10": -0.09, "RPBE": 0.95}, "agreement_of_the_functionals": {"spread_of_the_barrier": "0.00 eV, where HSE06's barrier is 0.00 eV", "all_give_the_reaction_energy_one_sign": true}, "paths": {"HSE06": {"distance_along_it_angstrom": [0.0, 0.67, 1.36, 2.07, 2.66, 3.45, 4.17], "uncorrected_energy_eV": [0.0, -0.01, -0.55, -0.81, -0.67, -0.65, -0.72], "lengths_angstrom": {"Si143–Cl286": [3.1, 2.71, 2.1, 2.08, 2.08, 2.08, 2.08], "Al274–Cl286": [3.01, 2.8, 2.67, 2.6, 2.59, 2.59, 2.61], "Cl286–H287": [1.3, 1.32, 1.96, 2.61, 2.44, 2.49, 2.58]}}, "r²SCAN": {"distance_along_it_angstrom": [0.0, 0.46, 1.22, 1.91, 2.45, 3.2, 3.84], "uncorrected_energy_eV": [0.0, -0.02, -0.55, -0.85, -0.71, -0.71, -0.76], "lengths_angstrom": {"Si143–Cl286": [3.1, 2.82, 2.13, 2.09, 2.08, 2.08, 2.08], "Al274–Cl286": [3.01, 2.88, 2.68, 2.59, 2.59, 2.6, 2.61], "Cl286–H287": [1.3, 1.32, 1.9, 2.56, 2.47, 2.51, 2.58]}}}, "hydrogen's_vibrations_in_r²SCAN": {"moving_atoms_with_all_others_held": ["H287"], "harmonic_modes_per_cm": {"start": [464, 558, 2571], "top": [464, 558, 2571], "end": [195, 352, 527]}, "zero_point_energy_to_add_eV": {"barrier": {"H": 0.0, "D": 0.0}, "reverse_barrier": {"H": 0.156, "D": 0.11}, "reaction_energy": {"H": -0.156, "D": -0.11}}}, "electrons_in_HSE06": {"gap of 4H-SiC, eV": 3.13, "start": {"iao_charges": {"Cl286": -0.04, "H287": 0.2, "Si143": 0.77}, "hirshfeld_spins": {"Si143": 0.51, "Cl286": 0.08}, "localised orbitals over the valence edge of 4H-SiC": [{"eV": 1.25, "spin": "up", "filling": 1.0, "largest_shares": {"Si143": 0.46, "Cl286": 0.07, "C126": 0.07}}, {"eV": 3.37, "spin": "down", "filling": 0.0, "largest_shares": {"Si143": 0.28, "Cl286": 0.05}}]}, "top": {"iao_charges": {"Cl286": -0.04, "H287": 0.2, "Si143": 0.77}, "hirshfeld_spins": {"Si143": 0.51, "Cl286": 0.08}, "localised orbitals over the valence edge of 4H-SiC": [{"eV": 1.25, "spin": "up", "filling": 1.0, "largest_shares": {"Si143": 0.46, "Cl286": 0.07, "C126": 0.07}}, {"eV": 3.37, "spin": "down", "filling": 0.0, "largest_shares": {"Si143": 0.28, "Cl286": 0.05}}]}, "end": {"iao_charges": {"Cl286": -0.14, "H287": 0.05, "Si143": 1.09}, "hirshfeld_spins": {"H287": 0.68}}}, "ends_in_HSE06": {"start": [{"atom": "Cl286", "bonds_angstrom": {"H287": 1.299}}, {"atom": "H287", "bonds_angstrom": {"Cl286": 1.299}}, {"atom": "Si143", "bonds_angstrom": {"C131": 1.871, "C127": 1.884, "C126": 1.886}, "bond_angles_degrees": [110.9, 111.6, 112.0]}], "end": [{"atom": "Cl286", "bonds_angstrom": {"Si143": 2.079, "Al274": 2.61}, "bond_angles_degrees": [110.9]}, {"atom": "H287", "bonds_angstrom": {}}, {"atom": "Si143", "bonds_angstrom": {"C131": 1.847, "C127": 1.864, "C126": 1.866, "Cl286": 2.079}, "bond_angles_degrees": [104.6, 106.3, 107.1, 111.6, 112.8, 113.8]}]}, "near_atoms_in_HSE06_angstrom": {"start": {"H287": [0.0, 0.0, 0.0], "Cl286": [0.08, -0.58, -1.16], "O196": [-0.7, 0.84, 1.68], "O199": [-2.53, -0.08, -0.3], "O215": [2.56, -0.28, 0.18], "Al185": [-2.46, 0.02, 1.44], "Al281": [-1.43, 2.48, 0.95], "O257": [-1.4, -2.87, -0.29], "O211": [-0.08, 3.31, 0.04], "Al175": [2.92, 0.34, -1.55], "O162": [1.79, 1.27, -2.53], "Al274": [-2.69, -1.75, -1.12], "O159": [-1.39, 2.21, -2.5], "Si143": [-0.44, -0.87, -4.2], "Si147": [1.69, 1.35, -4.12], "C131": [1.27, -0.38, -4.76], "C127": [-1.75, 0.36, -4.75], "C126": [-0.88, -2.62, -4.77], "Si142": [0.41, -3.83, -4.16], "Si116": [1.25, -0.38, -6.65], "Si112": [-1.74, 0.36, -6.64], "Si111": [-0.88, -2.61, -6.66], "C98": [-0.46, -0.87, -7.28]}, "top, those over 0.1 Å from the start": {}, "end, those over 0.1 Å from the start": {"H287": [0.16, 1.06, -0.55], "Cl286": [-0.36, -0.88, -2.17], "O196": [-0.73, 0.89, 1.78], "O199": [-2.43, -0.03, -0.32], "O215": [2.43, -0.29, 0.14], "O211": [-0.1, 3.42, 0.08]}}, "other_routes_in_r²SCAN": ["Its top lies 0.39 eV under the given one's, and in it Cl286–H287 doesn't change as named."], "run_times": ["r²SCAN relaxation in our DFT code (285 atoms): 49 s on 16 vCPUs (AMD EPYC).", "r²SCAN single point with a search for lower states in our DFT code, 5 runs (284 to 286 atoms): 80 to 219 s each on 16 vCPUs (AMD EPYC, Intel Xeon).", "sketches of the reaction's routes from a model of springs: 5 s on 2 vCPUs (AMD EPYC).", "searches for saddles and their ends with a learned potential, and not DFT (286 atoms): 51 s on one shared H100.", "r²SCAN single point in our DFT code, 3 runs (286 atoms): 74 to 100 s each on 16 vCPUs (AMD EPYC, Intel Xeon).", "r²SCAN relaxation of a reaction's end in our DFT code, 10 runs (284 to 286 atoms): 70 to 773 s each on 16 vCPUs (AMD EPYC, Intel Xeon).", "r²SCAN elastic band in our DFT code, 2 runs (286 atoms): 1,009 to 3,534 s each on 16 vCPUs (AMD EPYC).", "HSE06 relaxation in our DFT code (285 atoms): 221 s on 16 vCPUs (AMD EPYC).", "HSE06 single point with a search for lower states in our DFT code, 2 runs (284 to 285 atoms): 29 to 33 s each on one H200.", "HSE06 relaxation of a reaction's end in our DFT code, 3 runs (286 atoms): 21 to 76 s each on one H100.", "HSE06 elastic band in our DFT code (286 atoms): 142 s on one H100.", "HSE06 single point with a search for lower states in our DFT code, 3 runs (285 to 286 atoms): 919 to 1,202 s each on 32 vCPUs (Intel Xeon).", "HSE06 relaxation of a reaction's end in our DFT code (284 atoms): 20 s on one H200.", "HSE06 relaxation of a reaction's end in our DFT code (285 atoms): 242 s on 16 vCPUs (AMD EPYC).", "HISS single point with a search for lower states in our DFT code, 3 runs (285 to 286 atoms): 422 to 572 s each on 32 vCPUs (AMD EPYC, Intel Xeon).", "HISS single point with a search for lower states in our DFT code (285 atoms): 75 s on one H200.", "HISS single point with a search for lower states in our DFT code (284 atoms): 48 s on one H100.", "RPBE single point with a search for lower states in our DFT code, 5 runs (284 to 286 atoms): 59 to 304 s each on 16 vCPUs (AMD EPYC, Intel Xeon).", "r²SCAN+rVV10 single point with a search for lower states in our DFT code, 5 runs (284 to 286 atoms): 79 to 586 s each on 16 vCPUs (AMD EPYC, Intel Xeon).", "LC-ωPBE single point with a search for lower states in our DFT code, 3 runs (285 to 286 atoms): 1,289 to 4,000 s each on 32 vCPUs (AMD EPYC, Intel Xeon).", "LC-ωPBE single point with a search for lower states in our DFT code, 2 runs (284 to 285 atoms): 56 to 71 s each on one H200.", "r²SCAN displacements of hydrogen in our DFT code, 2 runs (286 atoms): 234 to 249 s each on 16 vCPUs (AMD EPYC)."]}